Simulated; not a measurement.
{"formula": "SrLuCuS3", "space_group": "Cmcm", "property": "point defect", "of": {"defect": "La on Sr's site"}, "method": {"name": "HSE06 supercell at one k-point, with the atoms held where r²SCAN left them after a search in PBEsol, and corrected for its size", "program": "VASP 6.6.1, with our DFT code for the band gap and the permittivities, and pydefect 0.10.1 for the correction"}, "notes": ["Charges from +1 to −1 were calculated, in a supercell of 60 atoms whose images lie 10.0 Å apart. There, at one mean-value k-point, away from Γ, VASP relaxed eleven defect structures with PBEsol, and then, with r²SCAN, the best at each charge that the defect held. A relaxation stops, often at its first step in the second functional, once it is predicted to gain under 4 meV more in the first or 8 meV in the second, and that gain is counted. One that runs out of steps may have up to 50 meV left. The size correction (after Kumagai and Oba) uses a static permittivity of 11.7 to 17.7 by axis.", "Only the nearest neighbours are listed, so longer bonds may be left out.", "The remaining notes are on the crystal's structure and ground state.", "r²SCAN puts Cu's and Ag's filled d levels too high, so such a compound's gap is typically 0.6 to 1.1 eV too narrow, and can close."], "caution": "Some of these results are doubtful; see the notes after them.", "structure": {"cell": {"a": 3.889, "b": 12.977, "c": 10.01}, "sites": [["Sr", "4c", 0, 0.2518, 0.25], ["Lu", "4a", 0, 0, 0], ["Cu", "4c", 0, 0.5283, 0.25], ["S", "4c", 0, 0.9256, 0.25], ["S", "8f", 0, 0.3653, 0.5648]], "relaxed_in": "r²SCAN", "starting_structure": "a measured one from the Crystallography Open Database"}, "values": {"host_band_gap_eV": 2.27, "stable_charges": [1, 0], "transition_levels": [{"charges": "+1/0", "above_valence_band_eV": null, "below_conduction_band_eV": null}]}, "ground_state": {"method": "r²SCAN", "program": "our DFT code", "energy_above_hull_meV_per_atom": 0, "magnetic_order": "none"}, "notes_on_the_results": {"notes": ["VASP then ran HSE06 on three of the defect's structures and on the perfect cell, with the atoms held. Those are the states that were stable in r²SCAN or might become so, with any other spin that lay lowest in PBEsol but that neither of the two could hold, and the hybrid hasn't tested any other charge. The valence-band top is the perfect cell's highest level, moved by r²SCAN's step from its k-point to the true top, and the gap of 2.3 eV is HSE06's by our DFT code.", "A carrier is widely spread in the hybrid. In so small a cell its exchange with itself and the size correction then make its level too deep, so that isn't settled.", "As the Fermi level rises through the gap, the defect's charge goes from +1 to 0. (+1/0) isn't settled, and came out 2.22 eV above the valence-band top and 0.05 eV below the conduction-band bottom. No negative state was found to be stable in the gap (though the crossing (0/−1) lies only 0.22 eV inside the conduction band).", "Counting from the valence-band top, the study from r²SCAN's energies, in the same gap, has (+1/0) shallow, about 0.038 eV from the conduction-band bottom by a hydrogen-like model.", "At a charge of +1, it has 8 S at 2.94 to 3.46 Å and 3 Cu at 3.45 to 3.56 Å, where Sr had 8 S at 2.98 to 3.48 Å and 3 Cu at 3.49 to 3.59 Å. At a charge of 0, with one unpaired electron, it has 8 S at 2.96 to 3.47 Å and 3 Cu at 3.44 to 3.58 Å, where Sr had 8 S at 2.98 to 3.48 Å and 3 Cu at 3.49 to 3.59 Å.", "At a charge of 0 a carrier has a wide orbital, which in so small a cell gains up to 0.10 eV too much by exchange with itself, so it may be bound that much less.", "Where La has a partly filled d or f shell, its levels are less sure, since its structures and spins come from semilocal functionals, and a hybrid too can misplace such a shell. At a charge of −1 the extra electrons spread widely from each of the search's usual starting structures that settled in PBEsol, whose conduction band lies too low. So four distorted starting structures were relaxed again at a k-point where that band lies 0.51 eV higher. None gave a settled structure with those electrons localised in the gap. A DX centre isn't ruled out.", "The remaining notes are on the crystal's structure and ground state.", "An estimate puts this formula's other structure higher. It rests on a stored DFT result in our DFT code's r²SCAN+rVV10, shifted by a fit to the scale of our DFT code's r²SCAN. Only the shift depends on a structure that a learned potential relaxed."], "on_the_method": {"known_error": "Twenty donors' levels were 0.13 eV from measured ones on average, but the eight deeper than 0.1 eV were 0.3 off and the worst 1.2."}}, "run_times": {"this_property": ["Our DFT code, r²SCAN single point (12 atoms, 48 k-points): 11 s on 4 vCPUs (Intel Xeon).", "Our DFT code, HSE06 single point (12 atoms, 48 k-points): 44 s on 16 vCPUs (AMD EPYC).", "Our DFT code, r²SCAN single point with band energies (12 atoms, 96 k-points, bands at 4 k-points): 18 s on 4 vCPUs (Intel Xeon).", "Our DFT code, r²SCAN DFPT Γ-point phonons, permittivity and Born charges with their ground state (12 atoms, 81 k-points, further k-points of its own for the field's response): 51 s on 16 vCPUs (AMD EPYC).", "pydefect, finite-size charge corrections, 14 runs: 2 to 3 s each on 4 vCPUs, summing to 32 s.", "Its runs, timed or not, include those on the perfect crystal, and the semilocal search for the defect's structures."]}}